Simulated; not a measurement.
{"formula": "TiNI", "space_group": "Pmmn", "property": "Seebeck coefficient against doping and temperature", "of": {"carriers": "electrons"}, "method": {"name": "Boltzmann equation at a constant relaxation time, on HSE06's bands with spin–orbit coupling", "program": "The DFT code and BoltzTraP2 26.3.1", "known_error": "In our tests on five undoped semimetals at 300 K, it had the wrong sign in two, and missed the measured coefficients by 8 to 79 μV/K, while it gave another, Fe₂VAl, a false gap of about 1 eV. In later tests with the DFT code on ScAs and WSi₂, whose bands overlap by over 1 eV, it had the right signs, and missed their small coefficients by up to 7 μV/K. In our tests on 16 doped crystals with gaps under 1 eV in r²SCAN, it missed 66 measured coefficients by 20 μV/K in the median, and nine in ten by under 70. Our tests had bands that were fitted to HSE06's levels at fewer k-points. Our checks add no k-points between the lines that a note describes, so a value can occasionally be off by several times what they show, above all where many bands cross near an edge, as in a supercell."}, "notes": ["The undoped values hang on the gap, and the coefficient above all on the assumption that electrons and holes have the same relaxation time. At 300 K they hold only for a perfect crystal, since a real one's defects can outnumber so few carriers.", "Each mass is that of one parabolic band with as many electrons and the same conductivity or Seebeck coefficient. Those are of the electrons alone, and count the undoped crystal's own among them.", "While one sign of carrier conducts, the coefficient depends on how the relaxation time changes with energy, and not on its length. The second set of values has scattering in proportion to the density of states, which in doped crystals missed measurements by more, nearly always falling short, and sometimes had the wrong sign.", "The highest power factor is sought among the dopings of 10¹⁷ to 10²¹ per cm³ that give the coefficient the carriers' own sign, and leave the Fermi level within 0.5 eV of the gap.", "Doping only moves the Fermi level in the static crystal's bands, which is crude at 10²¹ per cm³. Phonon drag and polarons are left out, and whether the crystal can be so doped or so heated isn't calculated."], "caution": "Some of these results are doubtful; see the notes after them.", "structure": {"origin_choice": 2, "cell": {"a": 3.521, "b": 3.928, "c": 9.026}, "sites": [["Ti", "2a", 0.25, 0.25, 0.0777], ["N", "2b", 0.25, 0.75, 0.0342], ["I", "2b", 0.25, 0.75, 0.6796]], "relaxed_in": "r²SCAN+rVV10", "starting_structure": "a measured one from the Crystallography Open Database"}, "values": {"net_doping_per_cm3": [1e+18, 1e+19, 1e+20, 1e+21], "seebeck_coefficient_microvolt_per_K": {"300 K": [-453, -255, -73, null], "600 K": [-390, -315, -124, null], "900 K": [-41, -276, -158, null]}, "seebeck_coefficient_with_scattering_by_density_of_states_microvolt_per_K": {"300 K": [-446, -247, -63, null], "600 K": [-312, -301, -109, null], "900 K": [-38, -255, -139, null]}, "seebeck_coefficient_by_axis_microvolt_per_K": {"a": {"300 K": [-454, -256, -73, null], "600 K": [-348, -315, -125, null], "900 K": [63, -243, -158, null]}, "b": {"300 K": [-452, -254, -72, null], "600 K": [-461, -315, -124, null], "900 K": [-286, -326, -158, null]}, "c": {"300 K": [-502, -305, -100, null], "600 K": [645, 117, -148, null], "900 K": [457, 527, -12, null]}}, "conductivity_over_relaxation_time_1e18_per_ohm_m_s": {"300 K": [0.079, 0.79, 7.1, null], "600 K": [0.089, 0.72, 6.7, null], "900 K": [0.42, 0.78, 6.2, null]}, "conductivity_over_relaxation_time_by_axis_1e18_per_ohm_m_s": {"a": {"300 K": [0.12, 1.2, 11, null], "600 K": [0.14, 1.1, 10, null], "900 K": [0.8, 1.3, 9.8, null]}, "b": {"300 K": [0.12, 1.1, 10, null], "600 K": [0.12, 1.0, 9.6, null], "900 K": [0.42, 1.1, 9.0, null]}, "c": {"300 K": [2.8e-05, 0.0003, 0.0043, null], "600 K": [0.0024, 0.00063, 0.0044, null], "900 K": [0.043, 0.014, 0.0053, null]}}, "undoped_seebeck_coefficient_microvolt_per_K": {"300 K": 24, "600 K": 11, "900 K": 21}, "undoped_seebeck_coefficient_with_scattering_by_density_of_states_microvolt_per_K": {"300 K": 446, "600 K": 132, "900 K": 13}, "undoped_seebeck_coefficient_by_axis_microvolt_per_K": {"a": {"300 K": 164, "600 K": 118, "900 K": 125}, "b": {"300 K": -354, "600 K": -278, "900 K": -255}, "c": {"300 K": 942, "600 K": 565, "900 K": 444}}, "undoped_conductivity_over_relaxation_time_1e18_per_ohm_m_s": {"300 K": 0.00023, "600 K": 0.053, "900 K": 0.42}, "undoped_conductivity_over_relaxation_time_by_axis_1e18_per_ohm_m_s": {"a": {"300 K": 0.00041, "600 K": 0.1, "900 K": 0.81}, "b": {"300 K": 0.00024, "600 K": 0.052, "900 K": 0.38}, "c": {"300 K": 3.4e-05, "600 K": 0.0075, "900 K": 0.05}}, "undoped_carriers_of_each_sign_per_cm3": {"300 K": 1300000000000000.0, "600 K": 3.5e+17, "900 K": 3.1e+18}, "fermi_level_above_the_conduction_band_bottom_eV": {"300 K": [-0.08, -0.02, 0.09, null], "600 K": [-0.2, -0.09, 0.08, null], "900 K": [-0.25, -0.16, 0.05, null]}, "conductivity_mass_in_electron_masses": {"300 K": [0.36, 0.36, 0.4, null], "600 K": [0.39, 0.39, 0.42, null], "900 K": [0.42, 0.42, 0.45, null]}, "seebeck_mass_in_electron_masses": {"300 K": [0.73, 0.71, 0.54, null], "600 K": [0.59, 0.58, 0.51, null], "900 K": [0.52, 0.52, 0.48, null]}, "highest_power_factor_over_relaxation_time_1e10_W_per_m_K2_s": {"300 K": 6.1, "600 K": 11, "900 K": 16}, "doping_at_that_power_factor_per_cm3": {"300 K": 3e+19, "600 K": 5e+19, "900 K": 9e+19}, "seebeck_coefficient_at_that_power_factor_microvolt_per_K": {"300 K": -171, "600 K": -173, "900 K": -170}, "gap_of_these_bands_eV": 0.47}, "ground_state": {"method": "r²SCAN+rVV10", "program": "dft", "energy_above_hull_meV_per_atom": 0, "magnetic_order": "none"}, "notes_on_the_results": {"notes": ["HSE06's levels were calculated at every k-point. A rough fit to them, from r²SCAN's bands, served only to choose the first of those k-points.", "The bands have a gap of 0.47 eV, against next to no gap or overlap in r²SCAN with spin–orbit coupling.", "Within 0.3 eV of their bottom, the conduction bands have minima at the zone-boundary point k = (0, 0, 0.5) (one valley). Here k is in the reciprocal axes of the conventional cell. Valleys with a barrier of under 15 meV between them count as one. Where two bands cross, the interpolation can make the crossing look like a valley.", "The sums count the calculated bands' states within 1.2 eV of the band edges, with BoltzTraP2's limit on the Fermi function's argument (fd._FD_XMAX) set to 60. For the second set, our script finds the mean squared velocity at each energy in bins of 0.005 meV, on up to eight randomly shifted k-meshes.", "BoltzTraP2 interpolated the bands from 564 k-points that symmetry leaves distinct, and misses further points near the edges by about 1 meV. The crystal's lattice planes lie up to 9.0 Å apart, so each k-point near a band edge was put on a line of 12 across the zone, at right angles to those planes. As a check, the sums were repeated with lines of half as many, and with a Fourier series that is smoother from one line to the next, each time with other random shifts. That changes the given tables of Seebeck coefficients and conductivities by 2% or less, with a coefficient's size taken as at least 86 μV/K and at most 500.", "The undoped crystal's own electrons and holes change the coefficient by 10 μV/K or more up to 10¹⁸ per cm³ at 600 K and up to 10¹⁹ at 900 K, and the second set's often at heavier doping and lower temperature too. Those values hang on the gap, and on giving electrons and holes the same relaxation time.", "A null Seebeck coefficient at one doping is where the Fermi level would lie over 0.5 eV beyond the gap, which wasn't calculated.", "The values without an axis are for grains of all orientations side by side. It can conduct under 5% as well along c as it does at best, so the coefficient there is of little use, and a few carriers of the other sign can set it.", "The remaining notes are on the crystal's structure and ground state.", "In r²SCAN+rVV10, a gap as narrow as this crystal's is often half the real one, or less."]}, "run_times": {"this_property": ["r²SCAN single point, 2 runs (6 atoms): 8 s (80 k-points) and 13 s (720 k-points) on 4 vCPUs (AMD EPYC).", "r²SCAN single point with band energies (6 atoms, 336 k-points, bands at 303 k-points): 7 s on 16 vCPUs (AMD EPYC).", "r²SCAN single point with band energies, 2 runs (6 atoms, 336 k-points): 9 s (bands at 4 k-points) and 14 s (bands at 15 k-points) on 4 vCPUs (AMD EPYC).", "r²SCAN+SOC single point with band energies, 7 runs (6 atoms, 432 k-points): from 11 s (bands at 16 k-points) to 16 s (bands at 64 k-points) on 16 vCPUs (AMD EPYC), summing to 94 s.", "Gaussian-process model of a hybrid's correction to the bands, 3 runs: 1 s each on 4 vCPUs (AMD EPYC), summing to 3 s.", "HSE06+SOC single point with band energies, 2 runs (6 atoms, 36 k-points, light settings): 44 s (bands at 28 k-points) and 45 s (bands at 20 k-points) on 16 vCPUs (AMD EPYC).", "HSE06+SOC single point with band energies, 2 runs (6 atoms, 36 k-points, light settings): 7.1 min (bands at 269 k-points) and 12 min (bands at 323 k-points) on 16 vCPUs (Intel Xeon).", "BoltzTraP2, band interpolation and Boltzmann transport, 3 runs (6 atoms, 4 bands): from 21 s (564 irreducible k-points) to 35 s (445 irreducible k-points) on 4 vCPUs (AMD EPYC), summing to 90 s.", "BoltzTraP2, band interpolation and search for valleys (6 atoms, 4 bands, 295 irreducible k-points): 18 s on 4 vCPUs (AMD EPYC).", "Together these used 6.1 vCPU-hours."]}}